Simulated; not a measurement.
{"formula": "K2Cu2MgSe4", "space_group": "C2/m", "property": "relaxed structure and formation energy", "method": {"name": "r²SCAN", "program": "dft", "known_error": "On compounds other than oxides and halides in our tests, it missed measured formation enthalpies by 0.06 eV per atom and volumes by 1.6% on average. Its competing phases and elements may have used any of our builds. Put on one zero, their energies agreed within 0.13 meV per atom in nine of ten, but about one magnetic run in fifty ended in another state."}, "notes": ["A learned potential took the relaxation's first steps, and DFT finished it. No distortion of lower symmetry was looked for, except any that an order of spins or orbitals brings, so the crystal may be unstable against one.", "The hull is built from a list of measured and predicted phases of these elements, in the same method. Most of those were relaxed by a learned potential and then loosely by DFT, which in a few left the potential's cell as it was.", "In our tests the cohesive energies of 22 transition metals missed by 0.4 eV per atom on average, and a compound carries its elements' errors in proportion.", "The states at the Fermi level are averaged over about 0.1 eV.", "A label such as Se1 counts that element's sites, in the structure's order.", "The formation energy is relative to bcc K, fcc Cu, hcp Mg and trigonal Se.", "Our list of phases has no other structure of this formula, so none was compared."], "values": {"formation_energy_eV_per_atom": -0.88, "energy_above_hull_meV_per_atom": 64, "cohesive_energy_eV_per_atom": 3.25, "band_gap_eV": 0.0, "states_at_fermi_level_per_eV_per_atom": 0.65, "unenhanced_sommerfeld_coefficient_mJ_per_K2_per_mol_of_atoms": 1.53, "density_g_per_cm3": 4.26, "volume_Å3_per_atom": 23.62, "magnetic_order": "none", "dimensions_of_bonding": 3, "is_polar": false, "nearest_neighbours_Å": {"Cu–Se": 2.4, "Mg–Se": 2.69, "K–Se": 3.33}, "neighbours": {"K": "7 Se at 3.33 to 3.41 Å", "Cu": "4 Se (1 at 2.40, 2 at 2.42 and 1 at 2.46 Å) and 2 Cu at 2.77 Å [CuSe₄ tetrahedron, angles 105 to 111°]", "Mg": "6 Se (4 at 2.69 and 2 at 2.93 Å) [MgSe₆ octahedron]", "Se1": "3 Cu (2 at 2.42 and 1 at 2.46 Å), 1 Mg at 2.93 Å and 3 K (2 at 3.35 and 1 at 3.41 Å)", "Se2": "1 Cu at 2.40 Å, 2 Mg at 2.69 Å and 4 K (2 at 3.33 and 2 at 3.37 Å)"}, "shortest_distances_of_other_pairs_Å": {"Cu–Mg": 3.35, "K–K": 3.61, "K–Cu": 3.77, "Mg–Mg": 3.83}, "lowest_mixture_of_other_formulas": [{"formula": "KCu2Se2", "space_group": "I4/mmm", "share_of_atoms": 0.556, "formation_energy_eV_per_atom": -0.648, "structure_is_from": "the Materials Project"}, {"formula": "K2Mg3Se4", "space_group": "Pnma", "share_of_atoms": 0.25, "formation_energy_eV_per_atom": -1.48, "structure_is_by_analogy": true}, {"formula": "K2Se3", "space_group": "Cmc2_1", "share_of_atoms": 0.139, "formation_energy_eV_per_atom": -0.954, "structure_is_from": "the Materials Project"}, {"formula": "MgSe", "space_group": "P6_3mc", "share_of_atoms": 0.056, "formation_energy_eV_per_atom": -1.473, "structure_is_from": "the Materials Project"}], "energy_above_that_mixture_meV_per_atom": 64}, "structure": {"cell": {"a": 14.991, "b": 3.827, "c": 7.827, "beta": 108.79}, "sites": [["K", "4i", 0.126, 0, 0.5453], ["Cu", "4i", 0.3194, 0, 0.0175], ["Mg", "2a", 0, 0, 0], ["Se", "4i", 0.2039, 0, 0.1808], ["Se", "4i", 0.477, 0, 0.2242]], "relaxed_in": "r²SCAN", "before_relaxation": {"source": "a calculated one from the Alexandria database", "space_group": "C2/m", "cell": {"a": 15.205, "b": 3.892, "c": 7.815, "beta": 108.98}, "sites": [["K", "4i", 0.127, 0, 0.5483], ["Cu", "4i", 0.3193, 0, 0.0198], ["Mg", "2a", 0, 0, 0], ["Se", "4i", 0.2023, 0, 0.1792], ["Se", "4i", 0.4779, 0, 0.2243]]}}, "notes_on_the_results": {"notes": ["Through its 4 Se, Cu shares edges with 2 Cu and 2 Mg, and corners with 2 Cu (Cu–Se–Cu 105°) and 1 Mg. Through its 6 Se, Mg shares edges with 4 Cu and 2 Mg, and corners with 2 Cu. That count leaves out K.", "The MgSe in the mixture lies 11 meV per atom below a measured form, which is in space group Fm-3m (COD 9008673).", "No lower state came from starting with parallel or opposed spins. The first, coarse run had moments, which died in the relaxation."]}, "run_times": {"relaxation_and_ground_state": ["The learned potential PET-MAD, first guess at the structure, which DFT may not use (9 atoms): 9 s on 4 vCPUs (AMD EPYC).", "r²SCAN single point, 3 runs (9 atoms): from 18 s (160 k-points, light settings) to 26 s (48 k-points, spin-polarised) on 4 vCPUs (Intel Xeon), summing to 67 s.", "r²SCAN single point, 9 runs: from 8 s to 33 s (both of those: 18 atoms, 80 k-points, spin-polarised, light settings) on 16 vCPUs, summing to 2.5 min.", "r²SCAN relaxation, 3 runs (9 atoms): from 38 s (200 k-points, spin-polarised, 10 steps) to 67 s (200 k-points, spin-polarised, 9 steps) on 16 vCPUs (Intel Xeon), summing to 2.7 min.", "r²SCAN single point with band energies (9 atoms, 200 k-points, bands at 333 k-points): 19 s on 16 vCPUs (Intel Xeon).", "Together these used 94 vCPU-minutes."]}}